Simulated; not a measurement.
{"formula": "Y4GaSnO", "space_group": "Cmcm", "property": "Mössbauer parameters", "of": {"nucleus": "119Sn"}, "method": {"name": "r²SCAN", "program": "dft", "known_error": "In our tests its isomer shifts missed 27 measured ones by 0.12 mm/s on average, and its splittings were typically a quarter off, and too large for tin(II)."}, "notes": ["The parameters are for atoms at rest. Velocities are for the γ ray of 23.87 keV. The splitting has the sign of eQVzz, for the excited level's tabulated quadrupole moment Q of −132 mb (Stone, IAEA, INDC(NDS)-0833, 2021).", "The hyperfine field rests on the calculated magnetic order, leaves out its orbital and dipolar parts, and isn't given as a value. At Sb in Pd₂MnSb it was 15% too large (Phys. Rev. C 13, OSTI 7362589).", "The isomer shift is against CaSnO₃ or SnO₂, from the density at the nucleus by a straight line that is fitted to the measured shifts of 27 sites. How well it ranks similar crystals hasn't been tested.", "Spin–orbit coupling is left out, which can move the gradients at and beside Sn. In our tests it moved some heavy elements' by next to nothing, and Bi's in Bi₂Se₃ by over half.", "The gradients are those of the magnetic state, whose order, uneven filling of the orbitals or slight distortion can give a site a gradient or an asymmetry that the structure's symmetry forbids.", "Where the asymmetry is near 1, the signs and Vzz's axis say little."], "caution": "The crystal's structure or ground state is in some doubt; see the notes after the results.", "structure": {"cell": {"a": 6.389, "b": 16.525, "c": 6.402}, "sites": [["Y", "4c", 0, 0.064, 0.25], ["Y", "4c", 0, 0.4183, 0.25], ["Y", "8d", 0.25, 0.25, 0], ["Ga", "4c", 0, 0.8822, 0.25], ["Sn", "4c", 0, 0.6099, 0.25], ["O", "4c", 0, 0.2704, 0.25]], "relaxed_in": "r²SCAN", "starting_structure": "a calculated one from the Alexandria database"}, "values": {"sites": {"Sn": {"isomer_shift_mm_per_s": 1.73, "quadrupole_splitting_mm_per_s": -0.41, "Vzz_1e21_V_per_m2": 4.41, "asymmetry": 0.84, "Vzz_axis": "along a", "contact_hyperfine_field_T": null}}}, "ground_state": {"method": "r²SCAN", "program": "dft", "energy_above_hull_meV_per_atom": 94, "magnetic_order": "ferromagnetic"}, "notes_on_the_results": {"notes": ["At Sn the calculation gives a contact hyperfine field of −4.8 T, counted as positive along the crystal's net spin moment.", "By Löwdin's projections, Sn's valence shell holds 1.35 s and 3.39 p electrons, of which the p orbital along the axis of Vzz holds 1.11 electrons, and the two across it 1.14 each on average. These counts move charge from anions to cations, so they compare only between sites with like neighbours, and to about 0.03 electron. In our tests an imbalance of under 0.2 electron followed the gradient poorly. In a few test crystals an s electron was worth about +3.6 mm/s of shift, and a p electron −0.4.", "The remaining notes are on the crystal's structure and ground state.", "DFT often gives a metal weak moments that the real one lacks, so this one's may not be real."]}, "run_times": {"this_property": ["r²SCAN single point with electric field gradients, 2 runs (14 atoms, spin-polarised): 37 s (270 k-points) and 75 s (560 k-points) on 16 vCPUs (AMD EPYC).", "r²SCAN single point (14 atoms, 270 k-points, spin-polarised): 61 s on 16 vCPUs (AMD EPYC).", "Together these used 46 vCPU-minutes."]}}